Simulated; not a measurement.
{"formula": "Rh2ZrIn", "space_group": "Fm-3m", "property": "Bader charges", "method": {"name": "r²SCAN, with Bader's analysis of the density", "program": "our DFT code", "known_error": "In our tests on over 100 crystals, our DFT code's and VASP's mean charges of an element differed by 0.01 e in the median, and by about 0.3 e at most, in perchlorates, where our DFT code's match a calculation with all the electrons."}, "notes": ["A Bader charge is not an oxidation state: in a salt it's usually smaller, and in an alloy it also counts how the atoms share the space.", "Our own script averages the atoms' charges, and gives any maximum of the density on a bond between two like atoms of a non-metal or metalloid to those atoms.", "Electrons between the atoms, as in an electride, count as an atom's unless the density has a maximum there."], "caution": "The crystal's structure or ground state is in some doubt; see the notes after the results.", "structure": {"cell": {"a": 6.471}, "sites": [["Rh", "8c", 0.25, 0.25, 0.25], ["Zr", "4a", 0, 0, 0], ["In", "4b", 0.5, 0.5, 0.5]], "relaxed_in": "r²SCAN", "starting_structure": "a calculated one from the Open Quantum Materials Database"}, "values": {"mean_charges_e": {"Rh": -1.05, "Zr": 1.7, "In": 0.4}, "mean_basin_volumes_Å3": {"Rh": 19.4, "Zr": 12.8, "In": 16.1}}, "ground_state": {"method": "r²SCAN", "program": "our DFT code", "energy_above_hull_meV_per_atom": 25, "magnetic_order": "ferromagnetic", "kind_of_order_is_decided_in_this_method": false}, "notes_on_the_results": {"notes": ["The remaining notes are on the crystal's structure and ground state.", "The crystal lies 25 meV per atom above another structure of this formula, one from OQMD in space group I4/mmm.", "The magnetic order is undecided, since the lowest states are too close to rank with confidence. DFT often gives a metal weak moments that the real one lacks, so this one's may not be real."]}, "run_times": {"this_property": ["Our DFT code, r²SCAN single point with Bader charges (4 atoms, 15×15×15 k-mesh, spin-polarised): 33 s on 4 vCPUs (AMD EPYC)."]}}